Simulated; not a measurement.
{"formula": "SrTiVO5", "space_group": "C2/c", "property": "surface energy and work function", "of": {"face": "(0 0 1)", "terminations": ["half a plane of O, with half a plane of O at 0.12 Å and Ti at 0.68 Å beneath it as cut", "half a plane of O, with half a plane of O at 0.12 Å and SrVO at 1.12 Å beneath it as cut"]}, "method": {"name": "r²SCAN on a slab", "program": "dft", "known_error": "In our r²SCAN tests on four faces of Fe and Ni, work functions were 0.25 to 1.0 eV too low, and Fe's mean surface energy matched measurement; other magnets' are untested."}, "notes": ["The slab was started in the crystal's magnetic order, and no other was tried at the face.", "The surface stress is rough: in our test on one face of a metal, it went from 0.8 to 1.9 N/m with the mesh and the thickness.", "The moments are sizes, for each element's outermost atoms, however deep those lie. Each is within a sphere whose radius is about 0.4 of its atom's shortest bond, so a change in that bond at the face changes the value by that alone.", "The cut isn't flat, but goes round some atoms.", "The cut breaks 8.1 Sr–O (2.55 to 2.64 Å), 6.5 Ti–O (1.88 to 2.04 Å) and 3.2 V–O (1.77 to 1.79 Å) bonds per nm², besides 4.8 Sr–O (3.27 Å) contacts, for the two new faces together.", "The slab's two sides differ, so its energy and stress are their means, and any pair of numbers is in the order of the terminations.", "In r²SCAN+U (U = 1.4 eV on Ti and 1 eV on V) the crystal has a gap of 0.36 eV. Here it's relaxed and cut without the U, which our slabs keep only for closed shells, or for magnets with a clear gap. The slab's d or f electrons may still have settled in other orbitals than the crystal's, which isn't checked directly.", "The slab's atoms weren't shaken in DFT, so any distortion that orders the orbitals at the face may have been missed. In our tests with a U on six faces whose ions have a choice of orbitals, shaking lowered two surface energies, by 12 and 23%.", "The slab is bare and stoichiometric. A learned potential (PET-OMat) chose its cut and starting positions, from which r²SCAN relaxed it, with its middle held. A reconstruction may have been missed, and no other thickness was tried.", "The remaining notes are on the crystal's structure and ground state.", "Without a U, r²SCAN can turn an insulating oxide or halide with moments into a metal.", "r²SCAN can give a metal moments that are too large, or that the real one lacks, and can choose the wrong order."], "caution": "Some of these results are doubtful; see the notes after them.", "values": {"mean_surface_energy_J_per_m2": 1.22, "work_function_eV": [5.7, 3.81], "mean_tensile_surface_stress_averaged_over_directions_N_per_m": -1.1, "outer_atoms_move_out_from_slab_middle_A": [{"O": -0.04}, {"O": -0.07}], "moment_within_spheres_of_topmost_atoms_μB": [{"V": 0.64}, {"V": 0.6}], "their_moment_within_spheres_in_the_crystal_μB": [{"V": 0.65}, {"V": 0.65}]}, "structure": {"cell": {"a": 6.714, "b": 9.227, "c": 7.216, "beta": 111.97}, "sites": [["Sr", "4e", 0, 0.3265, 0.25], ["Ti", "4a", 0, 0, 0], ["V", "4e", 0, 0.682, 0.25], ["O", "4e", 0, 0.059, 0.25], ["O", "8f", 0.0922, 0.2016, 0.6012], ["O", "8f", 0.1875, 0.4382, 0.9175]], "relaxed_in": "r²SCAN", "starting_structure": "a calculated one from the Alexandria database", "slab": {"atoms": 64, "thickness_A": 13.4, "surface_cell": {"a": 5.71, "b": 11.08, "gamma": 101.4}}}, "ground_state": {"method": "r²SCAN", "program": "dft", "energy_above_hull_meV_per_atom": 53, "magnetic_order": "ferromagnetic", "kind_of_order_is_decided_in_this_method": false}, "notes_on_the_results": {"notes": ["Relaxing forms new V–O bonds of 1.89 Å in place of severed ones.", "It moves O atoms by up to 1.9 Å, so the values are of a face that has rearranged, and may no longer end as it was cut.", "Another cut of this face gives 1.22 J/m², as the mean of its two sides.", "The remaining notes are on the crystal's structure and ground state.", "The magnetic order is undecided, since the lowest states are too close to rank with confidence.", "The gap depends on the order: in r²SCAN and on the same k-points, another state, with opposed spins and no net moment, has a gap of 0.23 eV."]}, "run_times": {"this_property": ["The learned potential PET-OMat, first guess at the structure, which DFT may not use (16 atoms): 16 s on 4 vCPUs (AMD EPYC).", "The learned potential PET-OMat, screening and relaxations of candidate slabs, 3 runs (at most 96 atoms): from 2.4 min (1 face) to 7.9 min (14 faces) on 16 vCPUs, summing to 13 min.", "r²SCAN relaxation in a fixed cell, 5 runs (spin-polarised, cell with vacuum): from 4.9 min (64 atoms, 20 k-points, 7 steps) to 13 min (64 atoms, 28 k-points, 8 steps) on 16 vCPUs (Intel Xeon), summing to 41 min.", "r²SCAN single point, 8 runs (spin-polarised): from 95 s (16 atoms, 1,008 k-points) to 11 min (64 atoms, 50 k-points, cell with vacuum) on 16 vCPUs (Intel Xeon), summing to 40 min.", "r²SCAN single point with band energies, 2 runs (64 atoms, spin-polarised, cell with vacuum): 4.5 min (48 k-points, bands at 14 k-points) and 9.4 min (50 k-points, bands at 22 k-points) on 16 vCPUs (Intel Xeon).", "Together these used 29 vCPU-hours.", "These runs were for 5 cuts of its faces together."]}}